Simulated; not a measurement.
{"formula": "HfCrCo4", "space_group": "F-43m", "property": "magnetic ground state among collinear orders", "method": {"name": "r²SCAN", "program": "dft", "known_error": "On metals of V to Ni other than oxides and halides in our tests, it told rightly whether a magnet has a net moment or is an antiferromagnet in 82 of 96, made strong magnets' net moments 14% too large on average, and gave moments to 13 of 22 that have no magnetic order. Its competing phases and elements may have used any of our builds. Put on one zero, their energies agreed within 0.13 meV per atom in nine of ten, but about one magnetic run in fifty ended in another state."}, "notes": ["The moments are spins alone, and a site's is that within a sphere whose radius is about 0.4 of its atom's shortest bond.", "The values with spin–orbit coupling rest on a further run, with no atom moved and the spins started along c. All the others leave it out.", "Moments that are too large can reverse the polarisation's sign, as they do in iron.", "r²SCAN puts the magnetic metals Cr, Fe and Co too low in energy beside many of their compounds, so one that has been made can seem unstable, most of all where that element is among its competing phases.", "In our tests r²SCAN made most magnetic metals' net moments too large, a few by over half. A weak moment can be several times too large, and even a large one may not be real."], "caution": "Some of these results are doubtful; see the notes after them.", "values": {"magnetic_order": "ferromagnetic", "kind_of_order_is_decided_in_this_method": true, "net_moment_μB_per_formula_unit": 9.62, "magnetisation_T": 1.44, "site_moments_μB": {"Hf": -0.25, "Cr": 3.23, "Co": 1.79}, "spin_polarisation_at_fermi_level_percent": -53, "with_spin_orbit": {"sizes_of_spin_moments_μB": {"Hf": 0.24, "Cr": 3.24, "Co": 1.81}, "net_spin_moment_μB_per_formula_unit": 9.75}, "without_it_on_the_same_k_points": {"sizes_of_spin_moments_μB": {"Hf": 0.24, "Cr": 3.24, "Co": 1.81}, "net_spin_moment_μB_per_formula_unit": 9.75}, "list_of_orders": [{"order": "parallel spins", "energy_meV_per_magnetic_atom": 0}, {"order": "spins opposed in 1/3 of the Co–Co pairs at 2.40 Å and 1/3 of the Co–Cr pairs at 2.81 Å", "energy_meV_per_magnetic_atom": 92}, {"order": "spins opposed in 1/4 of the Co–Co pairs at 2.40 Å and 1/4 of the Co–Cr pairs at 2.81 Å", "energy_meV_per_magnetic_atom": 103}, {"order": "Co opposed to Cr (spins opposed in none of the Co–Co pairs at 2.40 Å and all of the Co–Cr pairs at 2.81 Å)", "energy_meV_per_magnetic_atom": 130}]}, "structure": {"cell": {"a": 6.776}, "sites": [["Hf", "4a", 0, 0, 0], ["Cr", "4c", 0.25, 0.25, 0.25], ["Co", "16e", 0.6248, 0.6248, 0.6248]], "relaxed_in": "r²SCAN", "starting_structure": "a calculated one from the Alexandria database"}, "ground_state": {"method": "r²SCAN", "program": "dft", "energy_above_hull_meV_per_atom": 43}, "notes_on_the_results": {"notes": ["By their coarse meshes of k-points, the list's energies can be several meV off.", "The polarisation is averaged over about 0.1 eV, and is negative since it favours the minority spin.", "This is the lowest state found from ten collinear starts. The list's distances and energies, per Cr or Co atom, are from rougher runs with fewer k-points, on the structure relaxed from parallel spins. With the two compared states relaxed and with the full k-points, the best other state lies 71 meV per Cr or Co atom higher. The list leaves out further states, from +129 up."]}}